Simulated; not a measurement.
{"formula": "ZnTiF6", "space_group": "R-3", "property": "point defect", "of": {"defect": "F vacancy"}, "method": {"name": "HSE06 supercell at one k-point, with the atoms held where r²SCAN left them after a search in PBEsol, and corrected for its size", "program": "VASP 6.6.1, with our DFT code for the band gap and the permittivities, and pydefect 0.10.1 for the correction", "known_error": "Seven anion vacancies' levels were 0.5 eV from measured ones on average."}, "notes": ["Charges from +1 to −1 were calculated, in a supercell of 64 atoms whose images lie 10.3 Å apart. There, at one mean-value k-point, away from Γ, VASP relaxed eight defect structures with PBEsol, and then, with r²SCAN, the best at each charge that the defect held. A relaxation stops, often at its first step in the second functional, once it is predicted to gain under 4 meV more in the first or 8 meV in the second, and that gain is counted. One that runs out of steps may have up to 50 meV left. The size correction (after Kumagai and Oba) uses a static permittivity of 8.3 to 9.2 by axis.", "The remaining notes are on the crystal's structure and ground state.", "The gap of a halide in r²SCAN is typically 25 to 35% too narrow, by our tests."], "caution": "Some of these results are doubtful; see the notes after them.", "structure": {"cell": {"a": 5.147, "c": 13.513}, "sites": [["Zn", "3a", 0, 0, 0], ["Ti", "3b", 0, 0, 0.5], ["F", "18f", 0.0135, 0.4004, 0.2468]], "relaxed_in": "r²SCAN", "starting_structure": "a calculated one from the Materials Project"}, "values": {"stable_charges": null, "transition_levels": null}, "ground_state": {"method": "r²SCAN", "program": "our DFT code", "energy_above_hull_meV_per_atom": 0, "magnetic_order": "none"}, "notes_on_the_results": {"notes": ["VASP then ran HSE06 on three of the defect's structures and on the perfect cell, with the atoms held. Those are the states that were stable in r²SCAN or might become so, and the hybrid hasn't tested any other charge. The valence-band top is the perfect cell's highest level, moved by r²SCAN's step from its k-point to the true top, and the gap of 6.5 eV is HSE06's by our DFT code.", "Its levels in HSE06 aren't settled, since not every run finished soundly.", "Counting from the valence-band top, the study from r²SCAN's energies, in the same gap, has (+1/0) at 5.48 eV; (0/−1) at 6.33 eV.", "These further numbers aren't settled. By HSE06's own states, at +1 and −1, (+1/−1) lies 0.54 eV below the conduction-band bottom.", "The remaining notes are on the crystal's structure and ground state.", "An estimate puts this formula's other structure higher. It rests on a stored DFT result in ABINIT's r²SCAN, shifted by a fit to the scale of our DFT code's r²SCAN. Only the shift depends on a structure that a learned potential relaxed."]}, "run_times": {"this_property": ["Our DFT code, r²SCAN single point (8 atoms, 98 k-points): 4 s on 4 vCPUs (AMD EPYC).", "Our DFT code, HSE06 single point (8 atoms, 4×4×4 k-mesh): 8 s on 16 vCPUs (AMD EPYC).", "Our DFT code, r²SCAN single point with band energies (8 atoms, 6×6×6 k-mesh, bands at 4 k-points): 6 s on 4 vCPUs (Intel Xeon).", "Our DFT code, r²SCAN DFPT Γ-point phonons, permittivity and Born charges with their ground state (8 atoms, 98 k-points, further k-points of its own for the field's response): 15 s on 16 vCPUs (AMD EPYC).", "pydefect, finite-size charge corrections, 9 runs: 2 to 3 s each on 4 vCPUs, summing to 21 s.", "Its runs, timed or not, include those on the perfect crystal, and the semilocal search for the defect's structures."]}}